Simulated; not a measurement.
{"formula": "Co3GaAl2", "space_group": "P4/mmm", "property": "vacancy", "of": {"defect": "Co vacancy", "site": ["Co", "2g", 0, 0, 0.3333], "charge": 0}, "method": {"name": "r²SCAN supercell, relaxed in a fixed cell", "program": "dft", "known_error": "In 25 pure metals the vacancy's energy was 0.3 eV from the measured one on average and up to 1.1 eV off; no alloy or metallic compound was checked, and of magnetic compounds only two oxides, whose O vacancies were 0.3 and 0.9 eV too high."}, "notes": ["It is in an antiferromagnetic supercell of 72 atoms that repeats every 9.4 Å.", "In the compound the chemical potential of Co is at most its element's, and wherever it is lower, the vacancy costs less by as much.", "An element's sites are numbered in the order in which the structure lists them.", "The remaining notes are on the crystal's structure and ground state.", "r²SCAN can give a metal moments that are too large, or that the real one lacks, and can choose the wrong order."], "caution": "The crystal's structure or ground state is in some doubt; see the notes after the results.", "values": {"formation_energy_with_its_atom_put_in_its_element_eV": 0.76, "the_same_with_no_atom_moved_eV": 0.98, "element_as": "ferromagnetic fcc Co (space group Fm-3m, lower in r²SCAN than its usual form)", "change_of_net_moment_muB": 0.9}, "structure": {"cell": {"a": 2.858, "c": 8.432}, "sites": [["Co", "1a", 0, 0, 0], ["Co", "2g", 0, 0, 0.3333], ["Ga", "1d", 0.5, 0.5, 0.5], ["Al", "2h", 0.5, 0.5, 0.1656]], "relaxed_in": "r²SCAN", "starting_structure": "a calculated one from the Alexandria database"}, "ground_state": {"method": "r²SCAN", "program": "dft", "energy_above_hull_meV_per_atom": 0, "magnetic_order": "antiferromagnetic"}, "notes_on_the_results": {"notes": ["Of the sites that DFT relaxed, the cheapest is Co2.", "Relaxing moves the nearest atoms: 4 Ga by 0.09 Å inwards; 4 Al by 0.06 Å inwards; 6 Co by 0.04 Å outwards.", "A learned potential (PET-OMat) gave DFT its first guesses, and found no other low minimum by pushing the atoms around this vacancy. Also relaxed: Co1, 0.51 eV higher (its largest move is Al's 0.07 Å). That comparison is only on the relaxation's coarser k-points.", "The remaining notes are on the crystal's structure and ground state.", "In its magnetic order, a distortion strains the crystal by up to 1.6%, which is averaged out in the structure that is given."]}, "run_times": {"this_property": ["The learned potential PET-OMat, relaxations of a supercell with a vacancy (71 atoms, 2 defect positions): 41 s on 16 vCPUs (AMD EPYC).", "r²SCAN relaxation in a fixed cell, 3 runs (3×3×3 k-mesh, spin-polarised, 4 steps): from 3.7 min to 5.2 min (both of those: 71 atoms) on 16 vCPUs (Intel Xeon), summing to 13 min.", "r²SCAN single point, 4 runs (spin-polarised): from 2.0 min (12 atoms, 1,080 k-points) to 22 min (71 atoms, 180 k-points) on 16 vCPUs (Intel Xeon), summing to 30 min.", "r²SCAN single point (12 atoms, 162 k-points, spin-polarised): 34 s on 4 vCPUs (Intel Xeon).", "Together these used 12 vCPU-hours.", "Its runs, timed or not, include those on the perfect crystal, but not any shared ones behind its element's energy."]}}